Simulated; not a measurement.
{"formula": "TaMnGaC", "space_group": "P-3m1", "property": "relaxed structure and formation energy", "method": {"name": "r²SCAN", "program": "dft", "known_error": "On magnetic metals in our tests, it missed measured formation enthalpies by 0.08 eV per atom and volumes by 2% on average. Its competing phases and elements may have used any of our builds. Put on one zero, their energies agreed within 0.13 meV per atom in nine of ten, but about one magnetic run in fifty ended in another state."}, "notes": ["A learned potential took the relaxation's first steps, and DFT finished it. No distortion of lower symmetry was looked for, except any that an order of spins or orbitals brings, so the crystal may be unstable against one.", "The values with spin–orbit coupling rest on a further run, with no atom moved and the spins started along c. All the others leave it out.", "The hull is built from a list of measured and predicted phases of these elements, in the same method. Most of those were relaxed by a learned potential and then loosely by DFT, which in a few left the potential's cell as it was.", "In our tests the cohesive energies of 22 transition metals missed by 0.4 eV per atom on average, and a compound carries its elements' errors in proportion.", "The states at the Fermi level are averaged over about 0.1 eV.", "A label such as C1 counts that element's sites, in the structure's order.", "Our list of phases has no other structure of this formula, so none was compared.", "r²SCAN can give a metal moments that are too large, or that the real one lacks, and can choose the wrong order."], "caution": "Some of these results are doubtful; see the notes after them.", "structure": {"cell": {"a": 3.028, "c": 12.959}, "sites": [["Ta", "2d", "1/3", "2/3", 0.0978], ["Mn", "2d", "1/3", "2/3", 0.4233], ["Ga", "2d", "1/3", "2/3", 0.7323], ["C", "1a", 0, 0, 0], ["C", "1b", 0, 0, 0.5]], "relaxed_in": "r²SCAN", "before_relaxation": {"source": "a calculated one from the Open Quantum Materials Database", "space_group": "P-3m1", "cell": {"a": 3.044, "c": 12.952}, "sites": [["Ta", "2d", "1/3", "2/3", 0.0975], ["Mn", "2d", "1/3", "2/3", 0.4252], ["Ga", "2d", "1/3", "2/3", 0.7301], ["C", "1a", 0, 0, 0], ["C", "1b", 0, 0, 0.5]]}}, "values": {"formation_energy_eV_per_atom": -0.347, "energy_above_hull_meV_per_atom": 115, "cohesive_energy_eV_per_atom": 5.76, "band_gap_eV": 0.0, "states_at_fermi_level_per_eV_per_atom": 0.36, "unenhanced_sommerfeld_coefficient_mJ_per_K2_per_mol_of_atoms": 0.84, "density_g_per_cm3": 10.25, "volume_Å3_per_atom": 12.86, "magnetic_order": "ferromagnetic", "kind_of_order_is_decided_in_this_method": false, "net_moment_μB_per_formula_unit": 2.41, "formation_energy_with_spin_orbit_eV_per_atom": -0.348, "band_gap_with_spin_orbit_eV": 0.0, "states_at_fermi_level_with_spin_orbit_per_eV_per_atom": 0.38, "dimensions_of_bonding": 3, "is_polar": false, "nearest_neighbours_Å": {"Mn–C": 2.01, "Ta–C": 2.16, "Mn–Ga": 2.67}, "neighbours": {"Ta": "3 C at 2.16 Å, 3 Ga at 2.81 Å and 9 Ta (6 at 3.03 and 3 at 3.08 Å)", "Mn": "3 C at 2.01 Å, 9 Mn (3 at 2.65 and 6 at 3.03 Å) and 3 Ga at 2.67 Å", "Ga": "3 Mn at 2.67 Å, 3 Ta at 2.81 Å and 6 Ga at 3.03 Å", "C1": "6 Ta at 2.16 Å [CTa₆ octahedron]", "C2": "6 Mn at 2.01 Å [CMn₆ octahedron, angles 82 to 98°]"}, "lowest_mixture_of_other_formulas": [{"formula": "TaC", "space_group": "Fm-3m", "share_of_atoms": 0.5, "formation_energy_eV_per_atom": -0.688, "structure_is_from": "the Materials Project"}, {"formula": "MnGa", "space_group": "P4/mmm", "share_of_atoms": 0.5, "formation_energy_eV_per_atom": -0.236, "structure_is_from": "the Materials Project"}], "energy_above_that_mixture_meV_per_atom": 115}, "notes_on_the_results": {"notes": ["Through its 3 C, Ta shares edges with 3 Ta, and corners with 9 Ta (Ta–C–Ta 89 to 180°). Through its 3 C, Mn shares edges with 3 Mn, and corners with 9 Mn (Mn–C–Mn 98 to 180°). That count leaves out Ga.", "The formation energy is relative to bcc Ta, antiferromagnetic δ-Mn (lower in r²SCAN than its usual form), α-Ga and graphite.", "The magnetic order is undecided, since the lowest states are too close to rank with confidence."]}, "run_times": {"relaxation_and_ground_state": ["The learned potential PET-OMat, first guess at the structure, which DFT may not use (8 atoms): 25 s on 4 vCPUs (AMD EPYC).", "r²SCAN single point, 9 runs: from 8 s (8 atoms, 432 k-points, light settings) to 21 s (16 atoms, 144 k-points, spin-polarised, light settings) on 4 vCPUs (Intel Xeon), summing to 2.2 min.", "r²SCAN single point, 17 runs (spin-polarised): from 5 s (16 atoms, 225 k-points, light settings) to 67 s (32 atoms, 108 k-points, light settings) on 16 vCPUs, summing to 6.2 min.", "r²SCAN relaxation, 7 runs (spin-polarised): from 10 s (8 atoms, 432 k-points, 6 steps) to 41 s (32 atoms, 100 k-points, 6 steps) on 16 vCPUs (AMD EPYC), summing to 3.0 min.", "r²SCAN single point with band energies (8 atoms, 972 k-points, bands at 259 k-points, spin-polarised): 14 s on 16 vCPUs (AMD EPYC).", "r²SCAN single point with density of states (8 atoms, 225 k-points, 1,800-point k-mesh for the density of states, spin-polarised): 9 s on 16 vCPUs (AMD EPYC).", "r²SCAN+SOC single point with density of states (8 atoms, 225 k-points, 1,800-point k-mesh for the density of states): 17 s on 16 vCPUs (AMD EPYC).", "Together these used 2.8 vCPU-hours."]}}